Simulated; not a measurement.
{"formula": "ThFe5", "space_group": "P6/mmm", "property": "surface energy and work function", "of": {"face": "(0 0 0 1)", "terminations": ["ThFe2, with 3 Fe at 2.04 Å beneath it as cut", "3 Fe, with ThFe2 at 2.04 Å beneath it as cut"]}, "method": {"name": "r²SCAN on a slab", "program": "dft", "known_error": "In our r²SCAN tests on four faces of Fe and Ni, work functions were 0.25 to 1.0 eV too low, and Fe's mean surface energy matched measurement; other magnets' are untested."}, "notes": ["The slab was started in the crystal's magnetic order, and no other was tried at the face.", "The surface stress is rough: in our test on one face of a metal, it went from 0.8 to 1.9 N/m with the mesh and the thickness.", "The moments are sizes, for each element's outermost atoms, however deep those lie. Each is within a sphere whose radius is about 0.4 of its atom's shortest bond, so a change in that bond at the face changes the value by that alone.", "The cut breaks 26.7 Fe–Fe (2.51 Å) and 26.7 Th–Fe (3.26 Å) bonds per nm², for the two new faces together.", "The slab's two sides differ, so its energy and stress are their means, and any pair of numbers is in the order of the terminations.", "The slab is bare and stoichiometric. A learned potential (PET-OMat) chose its cut and starting positions, from which r²SCAN relaxed it, with its middle held. A reconstruction may have been missed, and no other thickness was tried.", "The values leave out spin–orbit coupling.", "The remaining notes are on the crystal's structure and ground state.", "r²SCAN puts the magnetic metals Cr, Fe and Co too low in energy beside many of their compounds, so one that has been made can seem unstable, most of all where that element is among its competing phases.", "r²SCAN can give a metal moments that are too large, or that the real one lacks, and can choose the wrong order."], "structure": {"cell": {"a": 5.097, "c": 4.07}, "sites": [["Th", "1a", 0, 0, 0], ["Fe", "2c", "1/3", "2/3", 0], ["Fe", "3g", 0.5, 0, 0.5]], "relaxed_in": "r²SCAN", "starting_structure": "a measured one from the Crystallography Open Database", "slab": {"atoms": 18, "thickness_A": 12.2, "surface_cell": {"a": 5.1, "b": 5.1, "gamma": 120.0}}}, "values": {"mean_surface_energy_J_per_m2": 2.04, "work_function_eV": [3.91, 4.18], "mean_tensile_surface_stress_averaged_over_directions_N_per_m": 1.1, "outer_atoms_move_out_from_slab_middle_A": [{"Th": -0.15, "Fe": -0.11}, {"Fe": -0.04}], "moment_within_spheres_of_topmost_atoms_μB": [{"Th": 0.39, "Fe": 2.72}, {"Th": 0.41, "Fe": 2.96}], "their_moment_within_spheres_in_the_crystal_μB": [{"Th": 0.4, "Fe": 2.6}, {"Th": 0.4, "Fe": 2.69}]}, "ground_state": {"method": "r²SCAN", "program": "dft", "energy_above_hull_meV_per_atom": 17, "magnetic_order": "ferromagnetic"}, "run_times": {"this_property": ["The learned potential PET-OMat, first guess at the structure, which DFT may not use (6 atoms): 11 s on 4 vCPUs (AMD EPYC).", "The learned potential PET-OMat, screening and relaxations of candidate slabs, 3 runs (at most 96 atoms): from 35 s (1 face) to 3.1 min (12 faces) on 16 vCPUs, summing to 4.4 min.", "r²SCAN relaxation in a fixed cell, 5 runs (spin-polarised, cell with vacuum): from 30 s (18 atoms, 64 k-points, 4 steps) to 6.3 min (48 atoms, 24 k-points, 5 steps) on 16 vCPUs (AMD EPYC), summing to 15 min.", "r²SCAN single point, 7 runs (spin-polarised): from 30 s (6 atoms, 2,662 k-points) to 8.9 min (48 atoms, 54 k-points, cell with vacuum) on 16 vCPUs (AMD EPYC), summing to 20 min.", "r²SCAN single point, 2 runs (6 atoms, spin-polarised): 30 s (1,936 k-points) and 1.9 min (2,310 k-points) on 4 vCPUs (AMD EPYC).", "Together these used 11 vCPU-hours.", "These runs were for 5 cuts of its faces together."]}}